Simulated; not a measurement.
{"formula": "Rb4KAg3F12", "space_group": "I4/mmm", "property": "magnetic ground state among collinear orders", "method": {"name": "r²SCAN", "program": "dft", "known_error": "On insulators without a U in our tests, it told rightly whether a magnet has a net moment or is an antiferromagnet in 124 of 135, missed measured ordered moments by 0.4 μB on average, and gave an order to 9 of 22 that really have none. Its competing phases and elements may have used any of our builds. Put on one zero, their energies agreed within 0.13 meV per atom in nine of ten, but about one magnetic run in fifty ended in another state."}, "notes": ["The moments are spins alone, and a site's is that within a sphere whose radius is about 0.4 of its atom's shortest bond.", "A label such as Ag2 counts that element's sites, in the structure's order."], "caution": "Some of these results are doubtful; see the notes after them.", "values": {"magnetic_order": "antiferromagnetic", "kind_of_order_is_decided_in_this_method": false, "net_moment_μB_per_formula_unit": 0.0, "site_moments_μB": {"Ag2": [0.53, -0.53], "Ag1": [0.83, -0.83], "F4": [0.15, -0.15], "F3": [0.11, -0.11], "F2": [0.14, -0.14]}, "list_of_orders": [{"order": "spins opposed in 2/3 of the Ag–Ag pairs at 4.44 Å", "energy_meV_per_magnetic_atom": -28}, {"order": "spins opposed in all of the Ag–Ag pairs at 4.44 Å (0.4 μB on Ag)", "energy_meV_per_magnetic_atom": -25}, {"order": "the ground state's order (spins opposed in 1/3 of the Ag–Ag pairs at 4.44 Å)", "energy_meV_per_magnetic_atom": -21}, {"order": "parallel spins (0.5 μB on Ag)", "energy_meV_per_magnetic_atom": 0}]}, "structure": {"cell": {"a": 8.951, "c": 8.788}, "sites": [["Rb", "8f", 0.25, 0.25, 0.25], ["K", "2a", 0, 0, 0], ["Ag", "2b", 0, 0, 0.5], ["Ag", "4c", 0, 0.5, 0], ["F", "4d", 0, 0.5, 0.25], ["F", "4e", 0, 0, 0.2691], ["F", "8i", 0.2738, 0, 0], ["F", "8j", 0.2616, 0.5, 0]], "relaxed_in": "r²SCAN", "starting_structure": "a calculated one from the Alexandria database"}, "ground_state": {"method": "r²SCAN", "program": "dft", "energy_above_hull_meV_per_atom": 9}, "notes_on_the_results": {"notes": ["By their coarse meshes of k-points, the list's energies can be several meV off.", "The crystal's relaxation began in space group Im-3m with 20 atoms in the primitive cell, and didn't keep that symmetry.", "The magnetic order is undecided, since the states that were compared may fill their orbitals differently. The values are for the one that ends lowest. Spins are opposed in all of the Ag2–Ag2 pairs at 4.39 Å and in none of the Ag1–Ag2 pairs at 4.48 Å. The spins form alternating (001) layers, 4.4 Å apart. In the usual cubic axes of the undistorted crystal, they are (100) layers. The pairs that F bridges at over 140° are Ag–F–Ag at 4.39 Å (180°), all opposed; and Ag–F–Ag at 4.48 Å (180°), all parallel.", "This is the lowest state found from 14 collinear starts. The list's distances and energies, per Ag, are from rougher runs with fewer k-points, on the structure relaxed from parallel spins. With the two compared states relaxed and with the full k-points, this state lies 54 meV per Ag below parallel spins. The order that is lowest in the list ends 3.8 meV per Ag above this one. The list leaves out the state without moments, which lies at +20.", "This order ends lower than in the list, after a relaxation that strains the crystal by up to 1.0% and shifts atoms by up to 0.10 Å.", "The starting structure's symmetry leaves electrons in a partly filled degenerate level, which this order's lower symmetry splits. Parallel spins weren't found with it split alike, so the difference between the two isn't a coupling of spins alone.", "Without a U, the gap in r²SCAN of a compound with moments on an open d shell can be several times too narrow."]}}